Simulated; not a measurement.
{"formula": "BaLa4Cu4FeO13", "space_group": "P4/m", "property": "surface energy and work function", "of": {"face": "(1 1 0)", "terminations": ["BaFeO, with O at 0.78 Å beneath it as cut", "O, with LaO at 0.21 Å beneath it as cut"]}, "method": {"name": "r²SCAN on a slab", "program": "dft", "known_error": "In our r²SCAN tests on four faces of Fe and Ni, work functions were 0.25 to 1.0 eV too low, and Fe's mean surface energy matched measurement; other magnets' are untested."}, "notes": ["The slab was started in the crystal's magnetic order, and no other was tried at the face.", "The surface stress is rough: in our test on one face of a metal, it went from 0.8 to 1.9 N/m with the mesh and the thickness.", "The moments are sizes, for each element's outermost atoms, however deep those lie. Each is within a sphere whose radius is about 0.4 of its atom's shortest bond, so a change in that bond at the face changes the value by that alone.", "The cut breaks 16.8 La–O (2.70 to 2.90 Å), 12.6 Ba–O (2.95 to 3.04 Å), 4.2 Cu–O (2.30 Å) and 4.2 Fe–O (1.97 Å) bonds per nm², for the two new faces together.", "The slab's two sides differ, so its energy and stress are their means, and any pair of numbers is in the order of the terminations.", "The slab's atoms weren't shaken in DFT, so any distortion that orders the orbitals at the face may have been missed. In our tests with a U on six faces whose ions have a choice of orbitals, shaking lowered two surface energies, by 12 and 23%.", "The slab is bare and stoichiometric. A learned potential (PET-OMat) chose its cut and starting positions, from which r²SCAN relaxed it, with its middle held. A reconstruction may have been missed, and no other thickness was tried.", "The remaining notes are on the crystal's structure and ground state.", "Without a U, r²SCAN can turn an insulating oxide or halide with moments into a metal.", "r²SCAN can give a metal moments that are too large, or that the real one lacks, and can choose the wrong order."], "caution": "Some of these results are doubtful; see the notes after them.", "structure": {"cell": {"a": 8.592, "c": 3.913}, "sites": [["Ba", "1a", 0, 0, 0], ["La", "4j", 0.2119, 0.3745, 0], ["Cu", "4k", 0.0888, 0.669, 0.5], ["Fe", "1d", 0.5, 0.5, 0.5], ["O", "1c", 0.5, 0.5, 0], ["O", "4j", 0.0883, 0.6578, 0], ["O", "4k", 0.1062, 0.234, 0.5], ["O", "4k", 0.2783, 0.558, 0.5]], "relaxed_in": "r²SCAN", "starting_structure": "a calculated one from the Open Quantum Materials Database", "slab": {"atoms": 92, "thickness_A": 12.2, "surface_cell": {"a": 7.83, "b": 12.15, "gamma": 90.0}}}, "values": {"mean_surface_energy_J_per_m2": 1.2, "work_function_eV": [2.04, 5.03], "mean_tensile_surface_stress_averaged_over_directions_N_per_m": 1.0, "outer_atoms_move_out_from_slab_middle_A": [{"Ba": -0.31, "Fe": -0.08, "O": 0.23}, {"O": -0.12}], "moment_within_spheres_of_topmost_atoms_μB": [{"Fe": 3.45}, {"Fe": 3.63}], "their_moment_within_spheres_in_the_crystal_μB": [{"Fe": 3.66}, {"Fe": 3.66}]}, "ground_state": {"method": "r²SCAN", "program": "dft", "energy_above_hull_meV_per_atom": 0, "magnetic_order": "antiferromagnetic"}, "notes_on_the_results": {"notes": ["In r²SCAN+U (U = 2.5 eV on Fe) the crystal is a metal. Here it's relaxed and cut without the U, which our slabs keep only for closed shells, or for magnets with a clear gap. The slab's d or f electrons may still have settled in other orbitals than the crystal's, which isn't checked directly.", "Another cut of this face gives 1.15 J/m².", "The remaining notes are on the crystal's structure and ground state.", "The ground state's Fermi level lies about 0.3 eV below a gap of about 0.5 eV, with 2 holes between them for every 46 atoms."]}, "run_times": {"this_property": ["The learned potential PET-OMat, first guess at the structure, which DFT may not use (46 atoms): 14 s on 4 vCPUs (AMD EPYC).", "The learned potential PET-OMat, screening and relaxations of candidate slabs, 4 runs: from 2.6 min (at most 96 atoms, 1 face) to 4.2 min (at most 143 atoms, 4 faces) on 16 vCPUs (AMD EPYC), summing to 13 min.", "r²SCAN relaxation in a fixed cell (138 atoms, 10 k-points, spin-polarised, cell with vacuum, 12 steps): 11 min on 32 vCPUs (AMD EPYC).", "r²SCAN relaxation in a fixed cell, 3 runs (92 atoms, spin-polarised, cell with vacuum): from 7.5 min (20 k-points, 6 steps) to 10 min (15 k-points, 8 steps) on 16 vCPUs (AMD EPYC), summing to 28 min.", "r²SCAN single point (138 atoms, 21 k-points, spin-polarised, cell with vacuum): 8.3 min on 32 vCPUs (AMD EPYC).", "r²SCAN single point, 6 runs (spin-polarised): from 3.1 min (46 atoms, 336 k-points) to 14 min (92 atoms, 35 k-points, cell with vacuum) on 16 vCPUs (AMD EPYC), summing to 43 min.", "Together these used 33 vCPU-hours.", "These runs were for 4 cuts of its faces together."]}}